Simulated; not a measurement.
{"formula": "BaCa2MgSi2O8", "space_group": "P-3m1", "property": "relaxed structure and formation energy", "method": {"name": "r²SCAN", "program": "dft", "known_error": "On oxides and halides in our tests, it missed measured formation enthalpies by 0.07 eV per atom and volumes by 1% on average. Its competing phases and elements may have used any of our builds. Put on one zero, their energies agreed within 0.13 meV per atom in nine of ten, but about one magnetic run in fifty ended in another state."}, "notes": ["A learned potential took the relaxation's first steps, and DFT finished it. No distortion of lower symmetry was looked for, except any that an order of spins or orbitals brings, so the crystal may be unstable against one.", "The hull is built from a list of measured and predicted phases of these elements, in the same method. Most of those were relaxed by a learned potential and then loosely by DFT, which in a few left the potential's cell as it was.", "A label such as O1 counts that element's sites, in the structure's order.", "The relaxed crystal is itself among the listed phases, one from the Materials Project.", "The gap in r²SCAN is typically 20 to 30% too narrow, by our tests."], "values": {"formation_energy_eV_per_atom": -3.249, "energy_above_hull_meV_per_atom": 18, "cohesive_energy_eV_per_atom": 6.1, "band_gap_eV": 5.68, "gap_is_direct": true, "least_direct_gap_eV": 5.68, "density_g_per_cm3": 4.09, "volume_Å3_per_atom": 12.37, "magnetic_order": "none", "dimensions_of_bonding": 3, "is_polar": false, "nearest_neighbours_Å": {"Si–O": 1.61, "Mg–O": 2.04, "Ca–O": 2.24, "Ba–O": 2.74}, "neighbours": {"Ba": "12 O (6 at 2.74 and 6 at 3.14 Å)", "Ca": "10 O (1 at 2.24, 3 at 2.70 and 6 at 2.72 Å)", "Mg": "6 O at 2.04 Å [MgO₆ octahedron]", "Si": "4 O (1 at 1.61 and 3 at 1.63 Å) [SiO₄ tetrahedron, angles 104 to 115°]", "O1": "1 Si at 1.61 Å, 1 Ca at 2.24 Å and 3 Ba at 3.14 Å", "O2": "1 Si at 1.63 Å, 1 Mg at 2.04 Å, 3 Ca (1 at 2.70 and 2 at 2.72 Å) and 1 Ba at 2.74 Å"}, "shortest_distances_of_other_pairs_Å": {"Ca–Si": 2.93, "Ca–Mg": 3.31, "Ba–Mg": 3.39, "Ba–Si": 3.48, "Mg–Si": 3.66, "Ca–Ca": 3.78, "Ba–Ca": 3.91}, "lowest_mixture_of_other_formulas": [{"formula": "CaMgSiO4", "space_group": "Pnma", "share_of_atoms": 0.5, "formation_energy_eV_per_atom": -3.217, "structure_is_from": "the Materials Project"}, {"formula": "Ba3CaSi2O8", "space_group": "P-3m1", "share_of_atoms": 0.333, "formation_energy_eV_per_atom": -3.288, "structure_is_from": "Alexandria"}, {"formula": "Ca2SiO4", "space_group": "Pnma", "share_of_atoms": 0.167, "formation_energy_eV_per_atom": -3.327, "structure_is_from": "the Materials Project"}], "energy_above_that_mixture_meV_per_atom": 10}, "measured": ["Measured on BaCa2MgSi2O8 (P-3): volume 12.38 Å³/atom (diffraction)."], "structure": {"cell": {"a": 5.433, "c": 6.773}, "sites": [["Ba", "1a", 0, 0, 0], ["Ca", "2d", "1/3", "2/3", 0.3449], ["Mg", "1b", 0, 0, 0.5], ["Si", "2d", "1/3", "2/3", 0.7773], ["O", "2d", "1/3", "2/3", 0.0147], ["O", "6i", 0.1754, 0.8246, 0.6769]], "relaxed_in": "r²SCAN", "before_relaxation": {"source": "a calculated one from the Alexandria database", "space_group": "P-3m1", "cell": {"a": 5.503, "c": 6.839}, "sites": [["Ba", "1a", 0, 0, 0], ["Ca", "2d", "1/3", "2/3", 0.3425], ["Mg", "1b", 0, 0, 0.5], ["Si", "2d", "1/3", "2/3", 0.7767], ["O", "2d", "1/3", "2/3", 0.0141], ["O", "6i", 0.1755, 0.8245, 0.6769]]}}, "notes_on_the_results": {"notes": ["Through its 12 O, Ba shares faces with 6 Ca and 2 Mg, edges with 6 Ba and 6 Si, and corners with 6 Ca. Through its 10 O, Ca shares faces with 3 Ba, 3 Ca, 3 Mg and 1 Si, edges with 3 Si, and corners with 3 Ba, 6 Ca and 1 Si. Through its 6 O, Mg shares faces with 2 Ba and 6 Ca, and corners with 6 Si. Through its 4 O, Si shares a face with 1 Ca, edges with 3 Ba and 3 Ca, and corners with 1 Ca and 3 Mg.", "The formation energy is relative to bcc Ba, fcc Ca, hcp Mg, diamond Si and O₂ molecules.", "The crystal lies 18 meV per atom above another structure of this formula, a measured one (COD 1544333) in space group P-3. That structure has a formation energy of −3.267 eV per atom and 12.4 Å³ per atom, and is listed with 14 atoms in its primitive cell. On its own mesh of k-points, that structure's gap is 6.0 eV in r²SCAN.", "No moments survive from a start with parallel spins.", "The band gap is direct, at Γ."]}, "run_times": {"relaxation_and_ground_state": ["The learned potential PET-MAD, first guess at the structure, which DFT may not use (14 atoms): 13 s on 4 vCPUs (AMD EPYC).", "r²SCAN single point, 2 runs (14 atoms): 12 s (72 k-points, spin-polarised) and 14 s (288 k-points) on 4 vCPUs (AMD EPYC).", "r²SCAN relaxation (14 atoms, 72 k-points, 5 steps): 12 s on 4 vCPUs (AMD EPYC).", "r²SCAN single point with band energies, 2 runs (14 atoms, 72 k-points): 7 s (bands at 7 k-points) and 13 s (bands at 38 k-points) on 4 vCPUs (AMD EPYC).", "Together these used 4.7 vCPU-minutes."]}}